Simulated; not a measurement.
{"step": "Ti(N(CH3)2)2Cl2* → Ti(N(CH3)2)2Cl* + Cl*", "covered_by": "N(CH3)2*, 5 in the cell, or 3.7 a nm²", "face": "C54-TiSi₂(111)", "about": "Part of a network of reactions for the thermal atomic layer deposition of TiSi2 on itself. The slab was cut from the crystal at rev-vdW-DF2's lattice (a = 4.805, b = 8.267, c = 8.541 Å), and is 6.9 Å thick, with its lowest 42% of atoms held and Si outermost. In rev-vdW-DF2 it had the lowest surface energy of 26 endings of 9 low-index faces that aren't polar, each in its smallest cell, at chemical potentials midway between those of the film's equilibria with its two neighbouring solids. In rev-vdW-DF2's tests of this slab with Cl, CO and an adatom, a finer k-mesh than the energies' moved an energy of adsorption by up to 0.01 eV (1.1%), a wider cell (where the site was the same) by 0.006 eV (0.5%), and more held layers by 0.04 eV (3.5%), where the percentages are of those energies' mean size. The film is taken to be this form of the crystal, though it may grow in another, or be amorphous.", "method": "Plane-wave PAW DFT in our DFT code. rev-vdW-DF2 made the structures and vibrations, from starts that learned potentials proposed, and r²SCAN+rVV10, optB88-vdW and RPBE are single points on those structures. optB88-vdW is close kin to rev-vdW-DF2, so their agreement shows little. RPBE has no dispersion, so it binds large fragments too weakly, to the slab and to each other. A star marks what is adsorbed. Energies are electronic, with no zero-point energy unless they say so. PET-MAD ran with D3 dispersion. The slab is Ti24Si48, with its lowest 30 atoms held, in a cell of 1.36 nm² by 27.5 Å, with a dipole correction. Its k-mesh is 2×2 shifted for structures and 3×3 for energies, which are extrapolated from a Gaussian smearing of 0.2 eV. Each energy had a search for lower electronic states. rev-vdW-DF2's also tested for a magnet, and the other methods have spin only where it found one. In a bond or a structure the slab's atoms are marked (s) and the layer's (l), and z is from the slab's highest atom under the layer alone. Atoms count as bonded within 1.22 times the sum of their covalent radii plus 0.1 Å, and hollows of different stacking aren't told apart. Wavenumbers are with the slab held still, so by the reduced mass the stretch of a bond to one of its atoms is too low, by up to about half where that atom is much the lighter. The layer is held still too, so the stretch of a heavy atom's bond to one of its light atoms can be several times too low. The layer's copies are spectators, and whatever the equation names is added to them. Every structure has that same count, which stay whole on the slab but are arranged anew, and its energy is taken against the layer alone, as its own search arranged it, which needn't be the lowest way. What is added can squeeze the spectators into the rest of a small cell, which can cost more than on a wide face at this coverage. Only a metal atom that is added, bare or in a complex, may bond to spectators, and not if one of its ligands is their like. Any other bond to one counts as another species, and so as another step. Whether such a layer would form, or last at a process's temperature, isn't tested here. Each reactant and product is at its lowest found, in a cell of its own with the whole layer. But Ti(N(CH3)2)2Cl2* was sought by landing the free molecule, so a lower form may lie behind a barrier. A path may pass through such a form, and the values still count from the given one.", "the_layer_alone_in_rev-vdW-DF2": {"copies_by_their_bonds": {"N to 1 Si and 1 Ti": 3, "N to 1 Si": 2}}, "search": "The learned potential PET-MAD began 18 scans and 40 guesses with the bonds half made, tried tops in 80 further arrangements of the spectators, and refined the lowest. DFT tried 4 of its lowest paths, and a lower one may exist. Moves between sites, of the spectators too, are taken to be faster than the step.", "known_errors": ["Against 15 barriers of small molecules on Ru, Rh, Ir and NiAl, derived from measurements (three are those of functionals that match molecular beams, one of them RPBE), the mean absolute error was 0.41 eV (46% of the mean size) in rev-vdW-DF2, 0.50 (55%) in r²SCAN+rVV10, 0.35 (39%) in optB88-vdW and 0.16 (18%) in RPBE. On average rev-vdW-DF2 put the 7 from the gas 0.56 eV (77%) too low, the 5 splittings on the surface 0.29 eV (31%) too low and the 3 recombinations 0.28 eV (22%) too high. In rev-vdW-DF2, 29 differences between them of over 0.2 eV (0.87 on average) were 58% off, and 86% had the right sign. So rev-vdW-DF2 missed our pass mark (0.2 eV and 25%, with differences under 50% off and 85% right in sign). RPBE met it. Trends between faces are barely tested. No measured case had a halogen, a precursor or a large ligand, or was on Mo or a silicide.", "In all 26 whole reactions that were checked against tabulated enthalpies (of metal halides, carbonyls and RuO₄), all four methods put the way from the gaseous precursor to the film too far uphill, by a mean 1.6 to 1.9 eV a molecule (47% to 57% of the mean size). Their spread doesn't show this error, and how it's shared among the steps is unknown.", "That check is of clean faces. Among spectators only two values were checked, water's binding among O on Ru and CO's barrier to burning among O on Rh (with 0.44 of a layer, against the measured 0.5), and the mean absolute error was 0.18 eV (20% of the mean size) in rev-vdW-DF2, 0.33 (37%) in r²SCAN+rVV10, 0.18 (21%) in optB88-vdW and 0.27 (30%) in RPBE. These are too few for a pass.", "A lower arrangement may exist. A fragment that is no step's reactant has seldom had such a start.", "Of 161 random states and tops on covered faces, a search twice as long from another seed found one lower by over 0.1 eV for 29 (18%), by 1.12 eV at most, and only a higher one for 25. It found one for 1 of the 2 that had none.", "In 14 random cases with no spin in the narrower cells, VASP's r²SCAN+rVV10 gave the saddles' heights over their two ends within 0.008 eV of this program's on average (1.0% of their mean size), and 0.04 eV at worst."], "outcome": "The top is a saddle that was converged on DFT's forces, with a negative curvature along its mode. DFT relaxations from its two sides gave the structures before and after it. Those could stop at 0.05 eV/Å, so either may be a shelf and no true minimum.", "top_above_the_reactants_eV": {"covered": {"rev-vdW-DF2": 1.88, "r²SCAN+rVV10": 1.87, "optB88-vdW": 1.83, "RPBE": 3.99, "range": "2.16 eV, 90% of their mean size (0.05 eV without RPBE)"}, "clean": {"rev-vdW-DF2": 0.85, "r²SCAN+rVV10": 0.95, "optB88-vdW": 0.89, "RPBE": 0.91}}, "top_above_the_free_molecule_eV": {"covered": {"rev-vdW-DF2": 1.4, "r²SCAN+rVV10": 1.34, "optB88-vdW": 1.15, "RPBE": 4.21, "range": "3.06 eV, 151% of their mean size (0.25 eV without RPBE)", "signs": "agree"}, "clean": {"rev-vdW-DF2": -0.88, "r²SCAN+rVV10": -0.89, "optB88-vdW": -0.94, "RPBE": 1.08}}, "rise_of_the_top_from_the_clean_face_eV": {"rev-vdW-DF2": 2.28, "r²SCAN+rVV10": 2.23, "optB88-vdW": 2.08, "RPBE": 3.13, "range": "1.05 eV, 43% of their mean size (0.20 eV without RPBE)", "signs": "agree"}, "rates": {"about": "By transition-state theory, at kT/h over the highest in free energy of the top and the two sides, with no tunnelling, diffusion or count of equivalent paths. Where two fragments meet, a constant is per site, and is to be multiplied by both coverages. The adsorbate's atoms vibrate harmonically on a rigid slab, with imaginary modes and those under 50 cm⁻¹ raised to that, which understates the entropy of what is loosely bound. They leave out the layer's own vibrations and the entropy of its arrangements. The products apart have no energy here, so no rise to them is counted.", "°C": [200, 300, 400], "forward": {"rev-vdW-DF2_zero_point_change_to_the_top_eV": 0.01, "rev-vdW-DF2_prefactor_over_the_top_at_300_°C_per_s": "2.9e+10", "log10_rate_constant_per_s": {"rev-vdW-DF2": [-9.6, -6.1, -3.7], "r²SCAN+rVV10": [-9.5, -6.0, -3.6], "optB88-vdW": [-9.1, -5.7, -3.3], "RPBE": [-32.1, -24.7, -19.5], "range": [23.0, 19.0, 16.2], "range_without_RPBE": [0.5, 0.4, 0.4]}}, "from_the_gas": {"about": "Of an ideal gas that is trapped at every collision, and then either leaves or takes this step, on 15 sites a nm². It assumes a free way to where the path begins, which may be a ready hole in the layer, so the real chance may be orders of magnitude lower.", "collisions_per_site_and_s_at_10_Pa": [5600.0, 5100.0, 4700.0], "log10_chance_per_collision_if_the_way_in_is_free": {"rev-vdW-DF2": [-22.6, -19.8, -17.9], "r²SCAN+rVV10": [-22.0, -19.3, -17.4], "optB88-vdW": [-20.0, -17.6, -16.0], "RPBE": [-52.5, -44.5, -38.9], "range": [32.5, 26.9, 22.9], "range_without_RPBE": [2.6, 2.2, 1.9]}}}, "in_rev-vdW-DF2": {"apart": {"Ti(N(CH3)2)2Cl2*": "it lies clear of the slab", "Cl*": "Cl to 1 Si"}, "along_the_path": {"before": {"eV_against_the_top_on_the_structures_mesh": -0.07, "parting_Ti1–Cl20_Å": 2.63, "bonded": "Ti to 1 Si; Cl to 1 Si"}, "top": {"eV_against_the_top_on_the_structures_mesh": 0.0, "parting_Ti1–Cl20_Å": 3.37, "bonded": "Ti to 1 Si; Cl to 1 Si"}, "after": {"eV_against_the_top_on_the_structures_mesh": -0.2, "parting_Ti1–Cl20_Å": 4.25, "bonded": "Ti to 1 Si; Cl to 1 Ti"}}, "at_the_top": {"bonds_to_the_slab_Å": {"Ti1–Si(s)": [2.81], "Cl20–Si(s)": [2.27]}, "own_bonds_Å": {"Ti1–N6": 1.86, "C2–N6": 1.45, "Ti1–C7": 2.6, "N6–C7": 1.45, "Ti1–N15": 1.9, "C11–N15": 1.45, "N15–C16": 1.45, "Ti1–Cl21": 2.29}, "bader_charge_e": -0.38, "bader_charges_e": {"Ti1": 1.77, "C2": 0.36, "N6": -1.09, "C7": 0.27, "C11": 0.34, "N15": -1.09, "C16": 0.34, "Cl20": -0.73, "Cl21": -0.64}, "work_function_eV": {"the_layer_alone": 3.29, "with_it": 3.32}, "wavenumbers_cm-1": "21 28 63 69 80 100 102 112 124 134 143 147 151 169 188 202 223 230 252 286 319 331 340 363 375 563 594 910 940 1029 1040 1051 1054 1093 1102 1129 1159 1229 1234 1372 1381 1386 1404 1407 1419 1426 1432 1434 1437 1452 1453 2785 2860 2870 2877 2897 2912 2926 2942 3017 3023 3027 3030", "to_the_nearest_spectators_Å": ["H8–H(l) 2.08", "H10–N(l) 2.41", "Cl21–H(l) 2.75"], "structure_Å": "Ti1 0.00 0.00 2.61; C2 1.69 -1.51 4.63; H3 2.47 -0.79 4.95; H4 0.85 -1.44 5.32; H5 2.13 -2.52 4.70; N6 1.25 -1.20 3.28; C7 2.29 -1.17 2.26; H8 3.26 -0.84 2.67; H9 2.03 -0.44 1.46; H10 2.40 -2.13 1.74; C11 -1.76 -1.46 4.52; H12 -1.57 -1.57 5.61; H13 -2.86 -1.52 4.38; H14 -1.30 -2.30 4.00; N15 -1.24 -0.19 4.04; C16 -1.74 0.93 4.82; H17 -2.84 1.01 4.73; H18 -1.30 1.87 4.47; H19 -1.48 0.80 5.89; Cl20 -3.11 0.98 1.78; Cl21 1.16 1.93 3.01; Si(s) -0.37 -0.74 -0.07; Si(s) -3.08 2.31 -0.05; H(l) 4.54 0.75 3.07; N(l) 2.89 -4.49 1.73; H(l) 2.06 4.48 2.50"}}, "notes": ["Ti(N(CH3)2)2Cl2* is bound differently on the clean face (Ti to 2 Si and 1 Ti; N to 1 Si (×2)), so the two faces' values are of unlike states.", "In RPBE the reactant lies above the free molecule at this structure, so barriers and rates from that state mean little there."], "doubts": ["Some of these results are doubtful; see the notes after them."], "notes_on_the_results": {"doubts": ["On a rigid slab the saddle has no imaginary mode, so its lowest one is left out of the rates.", "The top, with the layer, moves an atom of the slab by about 1.0 Å, so it doesn't simply lie on the face as that was cut."]}, "run_times": ["a search for a fragment's layers with the learned potential PET-MAD (180 atoms): 5,243 s on 16 vCPUs (AMD EPYC).", "anneals by molecular dynamics, and relaxations with a learned potential, and not DFT (117 atoms): 127 s on one shared H100.", "relaxations with a learned potential, and not DFT (117 atoms): 2 s on one shared H100.", "rev-vdW-DF2 relaxation of a slab in our DFT code, 5 runs (117 atoms): 136 to 395 s each on 16 vCPUs (AMD EPYC, Intel Xeon).", "rev-vdW-DF2 single point on a slab in our DFT code, with a search for lower electronic states, 4 runs (117 to 138 atoms): 24 to 427 s each on 16 vCPUs (AMD EPYC, Intel Xeon).", "a search for a fragment's poses with the learned potential PET-MAD (93 atoms): 564 s on 16 vCPUs (AMD EPYC).", "a search for a step's saddles with the learned potential PET-MAD, 2 runs (93 to 138 atoms): 525 to 4,241 s each on 16 vCPUs (AMD EPYC).", "a search for a fragment's poses among spectators with the learned potential PET-MAD (138 atoms): 841 s on 16 vCPUs (AMD EPYC).", "rev-vdW-DF2 search for a saddle and its ends in our DFT code, with the learned potential PET-MAD choosing the steps (138 atoms): 7,156 s on 16 vCPUs (Intel Xeon).", "r²SCAN+rVV10 single point on a slab in our DFT code, with a search for lower electronic states, 2 runs (117 to 138 atoms): 143 to 289 s each on 16 vCPUs (AMD EPYC, Intel Xeon).", "optB88-vdW single point on a slab in our DFT code, with a search for lower electronic states, 2 runs (117 to 138 atoms): 50 to 151 s each on 16 vCPUs (AMD EPYC, Intel Xeon).", "RPBE single point on a slab in our DFT code, with a search for lower electronic states, 2 runs (117 to 138 atoms): 48 to 59 s each on 16 vCPUs (AMD EPYC, Intel Xeon).", "rev-vdW-DF2 force constants of an adsorbate by finite differences in our DFT code, 4 runs (138 atoms): 438 to 775 s each on 16 vCPUs (AMD EPYC, Intel Xeon)."]}